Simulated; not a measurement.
{"formula": "C5H6O7U", "space_group": "P2_1", "property": "orbital make-up of the electronic states", "method": {"name": "r²SCAN+rVV10, with Löwdin's projections of the states", "program": "our DFT code", "known_error": "In our tests on 61 crystals, our DFT code and VASP agreed within 0.05 eV on a centre and 1 point on a share nine times in ten, but another choice of orbitals often changes a share by 10 to 60% of itself, and typically moves a centre by 0.1 eV, or by 0.3 for an early metal's d and 0.7 for a metal's p."}, "notes": ["Our DFT code projects the states on free atoms' orbitals, made orthogonal by Löwdin's method, and our own script averages over energy, so counts and shares are approximate.", "A shell's centre is the mean energy of the middle 80% of its filled states, over all its element's atoms, and its marks are the means around their 10% and 90% points. Its count includes its share of the bonds, so a formally empty shell has one too.", "Energies are from the valence-band top, and states are counted down to −12 eV. A shell may have gaps between its marks, so its centre is a mean and needn't be a level. Weight in a distant band can pull a mark far out, and the centre too.", "In reality the 5f states of U are much changed by spin–orbit coupling and by correlation, which are left out, so their figures are only a rough guide.", "The shares of the highest filled and the lowest empty state are means over any states that are degenerate with them. Those within 0.3 eV can differ, since a flatter band nearby can outweigh that state.", "The rest of the states lies in shells that aren't named, such as most elements' outer s, or in no orbital, as between the atoms. Most metals' empty p shells aren't projected on, so their neighbours' counts and shares take in part of that weight.", "The d shell of U is wide enough to take in part of the neighbours' states, so its weight in the filled states can be too high.", "The remaining notes are on the crystal's structure and ground state.", "Where empty 5f levels set the gap, that in r²SCAN+rVV10 can be far narrower than a hybrid functional's, and we haven't tested it against measurement.", "With spin–orbit coupling a gap in r²SCAN+rVV10 is usually too narrow, so it needn't be nearer the real one than the gap without."], "caution": "Some of these results are doubtful; see the notes after them.", "values": {"filled_shells": {"U 6d": {"electrons_per_atom": 1.7, "centre_eV": -3.31, "lower_mark_eV": -6.9, "upper_mark_eV": -1.5}, "U 5f": {"electrons_per_atom": 2.6, "centre_eV": -1.37, "lower_mark_eV": -3.9, "upper_mark_eV": -0.2}, "H 1s": {"electrons_per_atom": 0.7, "centre_eV": -4.56, "lower_mark_eV": -10.5, "upper_mark_eV": -1.9}, "C 2p": {"electrons_per_atom": 2.5, "centre_eV": -4.42, "lower_mark_eV": -8.4, "upper_mark_eV": -1.3}, "O 2p": {"electrons_per_atom": 4.5, "centre_eV": -2.71, "lower_mark_eV": -6.8, "upper_mark_eV": -0.5}}, "shares_within_0.3_eV_of_the_valence_band_top_percent": {"O 2p": 67, "U 5f": 14, "C 2p": 12, "H 1s": 2, "U 6d": 1, "the rest": 6}, "shares_within_0.3_eV_of_the_conduction_band_bottom_percent": {"U 5f": 95, "O 2p": 3, "C 2p": 1, "the rest": 1}, "shares_of_the_highest_filled_state_percent": {"O 2p": 69, "C 2p": 15, "U 5f": 8, "H 1s": 2, "U 6d": 1, "the rest": 6}, "shares_of_the_lowest_empty_state_percent": {"U 5f": 98, "C 2p": 1, "O 2p": 1}}, "structure": {"cell": {"a": 8.222, "b": 9.583, "c": 10.515, "beta": 104.55}, "sites": [["U", "2a", 0.2144, 0.0038, 0.1254], ["U", "2a", 0.2382, 0.7545, 0.5891], ["H", "2a", 0.0706, 0.4316, 0.5112], ["H", "2a", 0.0867, 0.3303, 0.0049], ["H", "2a", 0.0126, 0.2632, 0.7307], ["H", "2a", 0.1268, 0.4181, 0.2311], ["H", "2a", 0.1628, 0.3982, 0.754], ["H", "2a", 0.2268, 0.2273, 0.8101], ["H", "2a", 0.3386, 0.5801, 0.9262], ["H", "2a", 0.3011, 0.5318, 0.28], ["H", "2a", 0.377, 0.2715, 0.5014], ["H", "2a", 0.4174, 0.4238, 1.0096], ["H", "2a", 0.4403, 0.2044, 0.6639], ["H", "2a", 0.4596, 0.5865, 0.0913], ["C", "2a", 0.1269, 0.1025, 0.5677], ["C", "2a", 0.1279, 0.6565, 0.0651], ["C", "2a", 0.1427, 0.2872, 0.7323], ["C", "2a", 0.1773, 0.2539, 0.5995], ["C", "2a", 0.2068, 0.5117, 0.0692], ["C", "2a", 0.2446, 0.4515, 0.2092], ["C", "2a", 0.3658, 0.5265, 0.0206], ["C", "2a", 0.3615, 0.2813, 0.6009], ["C", "2a", 0.3606, 0.3258, 0.2278], ["C", "2a", 0.4162, 0.4261, 0.6518], ["O", "2a", 0.0132, 0.1736, 0.016], ["O", "2a", 0.0222, 0.5864, 0.5018], ["O", "2a", 0.0652, 0.3285, 0.4958], ["O", "2a", 0.0837, 0.4301, 0.9791], ["O", "2a", 0.1627, 0.0352, 0.2766], ["O", "2a", 0.209, 0.7272, 0.7483], ["O", "2a", 0.2047, 0.7516, 0.1367], ["O", "2a", 0.2225, 0.0041, 0.6142], ["O", "2a", 0.269, 0.7784, 0.4299], ["O", "2a", 0.2611, 0.9803, 0.9714], ["O", "2a", 0.3308, 0.2291, 0.1439], ["O", "2a", 0.354, 0.5299, 0.5826], ["O", "2a", 0.4822, 0.9381, 0.237], ["O", "2a", 0.4824, 0.3233, 0.3281]], "relaxed_in": "r²SCAN+rVV10", "starting_structure": "a measured one from the Crystallography Open Database"}, "ground_state": {"method": "r²SCAN+rVV10", "program": "our DFT code", "energy_above_hull_meV_per_atom": 131, "magnetic_order": "none"}, "notes_on_the_results": {"notes": ["What a shell has below the lowest energy that is counted, as in the 2s bands of N, O and F, is left out, so its count can be short. That limit may run through a band here, so the marks and centres of H 1s may depend on it.", "The remaining notes are on the crystal's structure and ground state.", "The ground state's band edges weren't searched for again with spin–orbit coupling, so its gap with that may be too wide."]}, "run_times": {"this_property": ["Our DFT code, r²SCAN+rVV10 single point with density of states (76 atoms, 36 k-points, 252-point k-mesh for the density of states): 8.0 min on 16 vCPUs (AMD EPYC)."]}}